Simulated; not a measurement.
{"formula": "NaBa3Eu3Si6O20", "space_group": "Ama2", "property": "refractive index and optical absorption", "method": {"name": "r²SCAN by independent particles, moved to HSE06's gap, without excitons, local fields, phonons or spin–orbit coupling", "program": "dft", "known_error": "We have no test on magnets, and in our tests on 54 other crystals with direct gaps over 1.2 eV, it missed the refractive index measured below the gap by 3% on average."}, "notes": ["Spin–orbit coupling, which is left out, splits a partly filled f shell, and may change the gap and this spectrum markedly.", "The onsets share the error of HSE06's gap. We have no test on trivalent europium, whose empty 4f level may set the gap, and in our tests on three chalcogenides of divalent europium, whose gaps start from 4f levels, HSE06 was 1 to 1.5 eV narrower than the measured gap.", "Coordinates of k are in the reciprocal axes of the conventional cell.", "The remaining notes are on the crystal's structure and ground state.", "r²SCAN puts Eu's filled 4f levels too high, which narrows the gap of a compound of divalent Eu or closes it, and its volume can be 5% too small. It also binds trivalent Eu too weakly, by about 0.6 eV for each Eu atom beyond its usual error, in our test against measurement.", "Beside the open 4f shell of trivalent Ce, Eu or Yb, the gap in r²SCAN usually opens at the 4f levels, and was 4 to 8 times too narrow in our tests on five oxides.", "r²SCAN can choose the wrong magnetic order, or give one to a crystal that really has none."], "caution": "Some of these results are doubtful; see the notes after them.", "structure": {"cell": {"a": 14.785, "b": 23.981, "c": 5.559}, "sites": [["Na", "4b", 0.25, 0.1121, -0.0034], ["Ba", "4b", 0.25, 0.4186, 0.073], ["Ba", "8c", 0.1133, 0.2564, 0.0696], ["Eu", "4a", 0, 0, 0.6482], ["Eu", "8c", 0.0321, 0.3894, 0.6422], ["Si", "4b", 0.25, 0.1891, 0.5465], ["Si", "4b", 0.25, 0.3194, 0.6042], ["Si", "8c", 0.057, 0.151, 0.6033], ["Si", "8c", 0.1401, 0.5007, 0.5855], ["O", "4b", 0.25, 0.0147, 0.0831], ["O", "4b", 0.25, 0.19, 0.2617], ["O", "4b", 0.25, 0.251, 0.6766], ["O", "4b", 0.25, 0.3235, 0.3161], ["O", "8c", 0.0018, 0.1728, 0.8363], ["O", "8c", 0.0318, 0.1891, 0.3714], ["O", "8c", 0.0327, 0.0887, 0.5161], ["O", "8c", 0.0863, 0.0557, 0], ["O", "8c", 0.1106, 0.4741, 0.8412], ["O", "8c", 0.1164, 0.4528, 0.3842], ["O", "8c", 0.1625, 0.3445, 0.745], ["O", "8c", 0.1651, 0.157, 0.6752]], "relaxed_in": "r²SCAN", "starting_structure": "a measured one from the Crystallography Open Database"}, "values": {"refractive_index_at_long_wavelengths": 1.65, "electronic_permittivity": 2.71, "refractive_index_at_589_nm": 1.67, "refractive_index_at_589_nm_by_polarisation": {"along a": 1.66, "along b": 1.66, "along c": 1.67}, "birefringence_at_long_wavelengths": 0.006, "birefringence_at_589_nm": 0.006, "abbe_number": 44, "onset_of_direct_absorption_at_1_per_μm_eV": 3.5, "onset_above_band_gap_eV": 0.0, "onset_of_direct_absorption_at_10_per_μm_eV": 9.14, "direct_absorption_at_589_nm_per_μm": 0, "efficiency_of_an_ideal_solar_cell_0.5_μm_thick_by_direct_absorption_percent": 0.9}, "ground_state": {"method": "r²SCAN", "program": "dft", "energy_above_hull_meV_per_atom": 0, "magnetic_order": "ferromagnetic", "kind_of_order_is_decided_in_this_method": false}, "notes_on_the_results": {"notes": ["Every transition is moved up by 3.01 eV, which makes the least direct gap 3.50 eV, as in HSE06. That is also its band gap.", "The transition across r²SCAN's least direct gap, at the zone-boundary point k = (0, 0.5, 0.5), is forbidden or nearly so: its Kane energy 2|p|²/m is under 0.01 eV. No transition at that point up to 3.0 eV higher has a mean Kane energy of 1 eV.", "Some polarisation reaches 1 per μm at 3.50 eV, and each has done so by 3.60 eV. But they don't all reach it at once until 3.76 eV. By axis, it is first reached at 3.50 eV along a, 3.50 eV along b and 3.60 eV along c.", "Up to 11 eV, the mean ε₂, smoothed by 0.1 eV, has peaks of 0.31 at 3.9 eV and 0.49 at 4.6 eV.", "The shift exceeds the gap that it corrects, so the strength of the absorption near the edge is uncertain. Where that absorption is strong, the index is uncertain too, even at long wavelengths. In a magnet one shift for all transitions is crude, and those within an ion's own shell, which colour many such crystals, are missing. r²SCAN misplaces the f levels of Eu, so the transitions from or to them are unreliable.", "The remaining notes are on the crystal's structure and ground state.", "Its Eu has a moment of about 6 μB, which marks it as trivalent, or nearly so. The real trivalent ion has no moment in its ground state, since its orbital moment, which is left out here, cancels its spin. r²SCAN also puts its one empty majority-spin 4f level at or just above the Fermi level, which closes any real gap or makes it far too narrow.", "The magnetic order is undecided, since the lowest states are too close to rank with confidence."]}, "run_times": {"this_property": ["HSE06 single point with band energies (66 atoms, 6 k-points, bands at 6 k-points, spin-polarised): 4.2 min on 32 vCPUs (AMD EPYC).", "r²SCAN single point with independent-particle optics (66 atoms, 40 k-points, 20-point k-mesh for the optics, 559 bands, k·p interpolation between the k-points, spin-polarised): 6.8 min on 16 vCPUs (AMD EPYC).", "r²SCAN single point with independent-particle optics (66 atoms, 40 k-points, 1 k-point for the optics, 178 empty bands, spin-polarised): 19 min on 16 vCPUs (Intel Xeon).", "Together these used 9.1 vCPU-hours."]}}